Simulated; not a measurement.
{"formula": "ZnGa2O4", "space_group": "Fd-3m", "property": "the elastic constants, and the bulk, shear and Young's moduli", "method": {"name": "small strains, starting from the crystal as relaxed in PBEsol", "program": "our DFT code", "run_in": "PBEsol", "as_run": ["Our DFT code strained the relaxed crystal, in PBEsol."], "in_general": "The cell is strained slightly along each independent direction, its atoms are relaxed, and the elastic constants are read from the stresses, in the ground state's own method and magnetic order. The moduli are Hill's means for a dense polycrystal at 0 K. They say how a perfect crystal gives at first, and nothing of when it yields or breaks. Our DFT code, VASP or ABINIT gives the forces and stresses, and our own scripts fit the constants to them. Outside our DFT code they also relax the atoms, and they correct VASP's stress for its cutoff."}, "notes": ["Our DFT code strained the relaxed crystal, in PBEsol."], "values": {"bulk_modulus_in_GPa": 187, "shear_modulus_in_GPa": 82, "Young's_modulus_in_GPa": 214}, "structure": {"origin_choice": 2, "cell": {"a": 8.339}, "sites": [["Zn", "8a", 0.125, 0.125, 0.125], ["Ga", "16d", 0.5, 0.5, 0.5], ["O", "32e", 0.2613, 0.2613, 0.2613]], "relaxed_in": "PBEsol", "starting_structure": "a calculated one from the Materials Project"}, "notes_on_the_results": {"notes": ["Elastic constants in GPa (atoms relaxed under strains of about 1%): C₁₁ = 257, C₁₂ = 152, C₄₄ = 111.", "A polycrystal, by Hill's mean: bulk modulus 187 GPa, shear modulus 81.9 GPa, Young's modulus 214 GPa, Poisson's ratio 0.31."]}, "run_times": {"this_calculation": ["Our DFT code, PBEsol relaxation in a fixed cell for the elastic constants, 2 runs (14 atoms, 5×5×5 k-mesh): 18 s (4 steps) and 29 s (5 steps) on 4 vCPUs (Intel Xeon)."]}}